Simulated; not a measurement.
{"formula": "La4SbTe3", "space_group": "Cmmm", "property": "orbital make-up of the electronic states", "method": {"name": "r²SCAN+rVV10, with Löwdin's projections of the states", "program": "our DFT code", "known_error": "In our tests on 61 crystals, our DFT code and VASP agreed within 0.05 eV on a centre and 1 point on a share nine times in ten, but another choice of orbitals often changes a share by 10 to 60% of itself, and typically moves a centre by 0.1 eV, or by 0.3 for an early metal's d and 0.7 for a metal's p."}, "notes": ["Our DFT code projects the states on free atoms' orbitals, made orthogonal by Löwdin's method, and our own script averages over energy, so counts and shares are approximate.", "A shell's centre is the mean energy of the middle 80% of its filled states, over all its element's atoms, and its marks are the means around their 10% and 90% points. Its count includes its share of the bonds, so a formally empty shell has one too.", "Energies are from the Fermi level, and states are counted down to −12 eV, or −17 for La 5d, Sb 5s, Sb 5p, Te 5s and Te 5p. A shell may have gaps between its marks, so its centre is a mean and needn't be a level. Weight in a distant band can pull a mark far out, and the centre too.", "Densities of states are of both spins, and are converged to about 5%, except beside narrow peaks and in dips. Those at the Fermi level are averaged over about 0.1 eV, so beside a steep edge they take in its tail.", "The rest of the states lies in shells that aren't named, such as most elements' outer s, or in no orbital, as between the atoms. Most metals' empty p shells aren't projected on, so their neighbours' counts and shares take in part of that weight.", "The d shell of La is wide enough to take in part of the neighbours' states, so its weight in the filled states and at the Fermi level can be too high.", "The f shell of La is empty in the free atom, so its count is mixed in from other states, and its weight in the filled states and at the Fermi level depends much on the projection.", "These states are calculated without spin–orbit coupling, which would split Sb 5p and Te 5p."], "structure": {"cell": {"a": 9.162, "b": 12.958, "c": 4.582}, "sites": [["La", "4g", 0.2555, 0, 0], ["La", "4j", 0, 0.253, 0.5], ["Sb", "2c", 0.5, 0, 0.5], ["Te", "2d", 0, 0, 0.5], ["Te", "4e", 0.25, 0.25, 0]], "relaxed_in": "r²SCAN+rVV10", "starting_structure": "a calculated one from the Alexandria database"}, "values": {"filled_shells": {"La 5d": {"electrons_per_atom": 2.1, "centre_eV": null, "lower_mark_eV": null, "upper_mark_eV": -0.3}, "La 4f": {"electrons_per_atom": 0.2, "centre_eV": -2.01, "lower_mark_eV": -4.1, "upper_mark_eV": -0.1}, "Sb 5s": {"electrons_per_atom": 1.5, "centre_eV": -9.41, "lower_mark_eV": -9.5, "upper_mark_eV": -9.2}, "Sb 5p": {"electrons_per_atom": 3.7, "centre_eV": -2.56, "lower_mark_eV": -3.5, "upper_mark_eV": -2.2}, "Te 5s": {"electrons_per_atom": 1.6, "centre_eV": -12.22, "lower_mark_eV": -12.4, "upper_mark_eV": -12.0}, "Te 5p": {"electrons_per_atom": 4.4, "centre_eV": -3.98, "lower_mark_eV": -4.8, "upper_mark_eV": -3.2}}, "states_at_the_fermi_level_per_eV_per_atom": 0.54, "mean_states_per_eV_per_atom_in_ranges_from_the_fermi_level": {"−1.5 to 0 eV": 0.25, "−0.3 to 0 eV": 0.45, "0 to 0.3 eV": 0.68, "0 to 1.5 eV": 2.72}, "shares_at_the_fermi_level_percent": {"La 5d": 72, "La 4f": 16, "Te 5p": 4, "Sb 5p": 2, "the rest": 6}, "states_at_the_fermi_level_per_eV_per_atom_of_its_element": {"La 5d": 0.77, "La 4f": 0.17, "Sb 5s": 0.003, "Sb 5p": 0.082, "Te 5s": 0.003, "Te 5p": 0.064}}, "ground_state": {"method": "r²SCAN+rVV10", "program": "our DFT code", "energy_above_hull_meV_per_atom": 0, "magnetic_order": "none"}, "notes_on_the_results": {"notes": ["Part of La 5d lies far down, among the s bands, which pull its lower mark down to −8.1 eV, and can pull its centre too, which comes out at −2.98 eV, so neither is given as a value.", "Within 1.5 eV of the Fermi level the density of states, per eV and atom and averaged over about 0.1 eV, is highest (12.23) at the upper end of that range. Unaveraged, it is under 0.002, as in a gap or a very light band, from about −1.74 to −1.44 eV."]}, "run_times": {"this_property": ["Our DFT code, r²SCAN+rVV10 single point with density of states (8 atoms, 200 k-points, 1,134-point k-mesh for the density of states): 23 s on 16 vCPUs (AMD EPYC)."]}}